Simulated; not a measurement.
{"formula": "NiCr(PO4)2", "space_group": "P1", "property": "relaxed structure and formation energy", "method": {"name": "r²SCAN+U (U = 2.4 eV on Ni and 1 eV on Cr)", "program": "dft", "known_error": "On oxides and halides with a U in our tests, it missed measured formation enthalpies by 0.03 eV per atom and volumes by 1% on average. Its competing phases and elements may have used any of our builds. Put on one zero, their energies agreed within 0.13 meV per atom in nine of ten, but about one magnetic run in fifty ended in another state."}, "notes": ["DFT took every step of the relaxation. No distortion of lower symmetry was looked for, except any that an order of spins or orbitals brings, so the crystal may be unstable against one.", "The hull is built from a list of measured and predicted phases of these elements, in the same method. Most of those were relaxed by a learned potential and then loosely by DFT, which in a few left the potential's cell as it was.", "The energies of the metals with a U, and of O₂, F₂ and Cl₂, each have a shift that is fitted to measured formation enthalpies.", "A label such as Ni1 counts that element's sites, in the structure's order.", "The formation energy is relative to Ni's fitted energy, Cr's fitted energy, black P (measured enthalpies usually start from red P or else from white P, which lies higher) and O₂'s fitted energy.", "In our tests on oxides, the gap in r²SCAN with a U missed measured ones by 0.5 eV on average, and was about as often too wide as too narrow.", "r²SCAN+U can choose the wrong magnetic order, or give one to a crystal that really has none."], "caution": "Some of these results are doubtful; see the notes after them.", "structure": {"cell": {"a": 8.225, "b": 8.237, "c": 8.291, "alpha": 61.83, "beta": 61.97, "gamma": 62.22}, "sites": [["Ni", "1a", 0, 0, 0], ["Ni", "1a", 0.2157, 0.2244, 0.2118], ["Ni", "1a", 0.7209, 0.7197, 0.7082], ["Cr", "1a", 0.3624, 0.358, 0.3541], ["Cr", "1a", 0.5088, 0.4941, 0.5003], ["Cr", "1a", 0.8606, 0.8569, 0.8542], ["P", "1a", 0.1126, 0.8074, 0.4077], ["P", "1a", 0.313, 0.6145, 0.8952], ["P", "1a", 0.4151, 0.1074, 0.8101], ["P", "1a", 0.6159, 0.9079, 0.3039], ["P", "1a", 0.8164, 0.4101, 0.1074], ["P", "1a", 0.9071, 0.3115, 0.6062], ["O", "1a", 0.0245, 0.8332, 0.2656], ["O", "1a", 0.1023, 0.749, 0.9213], ["O", "1a", 0.108, 0.3125, 0.4476], ["O", "1a", 0.1892, 0.9664, 0.343], ["O", "1a", 0.2677, 0.0107, 0.866], ["O", "1a", 0.2763, 0.604, 0.4151], ["O", "1a", 0.3268, 0.4609, 0.0927], ["O", "1a", 0.3618, 0.1891, 0.9604], ["O", "1a", 0.3699, 0.5275, 0.7414], ["O", "1a", 0.414, 0.2661, 0.6054], ["O", "1a", 0.4502, 0.7305, 0.8168], ["O", "1a", 0.456, 0.1052, 0.3091], ["O", "1a", 0.5408, 0.7417, 0.3748], ["O", "1a", 0.6074, 0.4209, 0.2707], ["O", "1a", 0.6243, 0.9672, 0.7782], ["O", "1a", 0.7227, 0.8665, 0.4371], ["O", "1a", 0.7481, 0.3434, 0.5321], ["O", "1a", 0.7526, 0.928, 0.0948], ["O", "1a", 0.7825, 0.6187, 0.9575], ["O", "1a", 0.8423, 0.4613, 0.6934], ["O", "1a", 0.8589, 0.2506, 0.0417], ["O", "1a", 0.9313, 0.101, 0.7495], ["O", "1a", 0.9612, 0.3893, 0.1831], ["O", "1a", 0.9707, 0.782, 0.6159]], "relaxed_in": "r²SCAN+U (U = 2.4 eV on Ni and 1 eV on Cr)", "before_relaxation": {"source": "a calculated one from the Materials Project", "space_group": "R3", "cell": {"a": 8.639, "c": 20.229}, "sites": [["Ni", "3a", 0, 0, 0], ["Ni", "3a", 0, 0, 0.2151], ["Ni", "3a", 0, 0, 0.499], ["Cr", "3a", 0, 0, 0.3576], ["Cr", "3a", 0, 0, 0.7146], ["Cr", "3a", 0, 0, 0.8584], ["P", "9b", 0.0355, 0.6668, 0.7734], ["P", "9b", 0.0371, 0.3697, 0.2731], ["O", "9b", 0.0062, 0.7977, 0.1702], ["O", "9b", 0.006, 0.8345, 0.7838], ["O", "9b", 0.0147, 0.1822, 0.2886], ["O", "9b", 0.0148, 0.1998, 0.6684], ["O", "9b", 0.1389, 0.4566, 0.2102], ["O", "9b", 0.139, 0.6835, 0.7107], ["O", "9b", 0.1628, 0.6733, 0.094], ["O", "9b", 0.1642, 0.4877, 0.5951]]}}, "values": {"formation_energy_eV_per_atom": -2.077, "energy_above_hull_meV_per_atom": 120, "band_gap_eV": 0.23, "gap_is_direct": false, "least_direct_gap_eV": 0.25, "density_g_per_cm3": 3.61, "volume_Å3_per_atom": 11.53, "magnetic_order": "ferrimagnetic", "kind_of_order_is_decided_in_this_method": true, "net_moment_μB_per_formula_unit": 2.67, "dimensions_of_bonding": 3, "is_polar": true, "nearest_neighbours_Å": {"P–O": 1.48, "Cr–O": 1.84, "Ni–O": 1.92}, "neighbours": {"Ni1 and Ni2": "6 O at 1.94 to 2.15 Å [NiO₆ octahedron, uneven bonds, angles 75 to 103°]", "Ni3": "6 O at 1.92 to 2.07 Å [NiO₆ octahedron, angles 76 to 100°]", "Cr1 and Cr3": "6 O at 1.99 to 2.04 Å [CrO₆ octahedron, angles 74 to 105°]", "Cr2": "6 O at 1.84 to 2.02 Å [CrO₆ octahedron, angles 76 to 101°]", "P1, P2, P3, P4, P5 and P6": "4 O at 1.48 to 1.61 Å", "O1, O4, O5, O8, O11, O16, O20, O21 and O23": "1 P at 1.48 to 1.54 Å and 1 Ni at 1.92 to 2.02 Å (P–O–Ni 139 to 159°)", "O2, O3, O7, O12, O15, O18, O19, O22 and O24": "1 P at 1.54 to 1.56 Å, 1 Cr at 1.99 to 2.03 Å and 1 Ni at 2.05 to 2.15 Å", "O6, O10 and O14": "1 P at 1.58 to 1.61 Å and 2 Cr at 1.96 to 2.04 Å", "O9, O13 and O17": "1 P at 1.51 to 1.56 Å and 1 Cr at 1.84 to 1.88 Å (P–O–Cr 147 to 162°)"}, "shortest_distances_of_other_pairs_Å": {"Ni–Cr": 2.8, "Cr–Cr": 2.84}, "lowest_mixture_of_other_formulas": [{"formula": "CrPO4", "space_group": "Imma", "share_of_atoms": 0.5, "formation_energy_eV_per_atom": -2.47, "structure_is_from": "the Materials Project"}, {"formula": "Ni2P2O7", "space_group": "P2_1/c", "share_of_atoms": 0.458, "formation_energy_eV_per_atom": -2.1, "structure_is_from": "the Materials Project"}, {"formula": "O2", "share_of_atoms": 0.042}], "energy_above_that_mixture_meV_per_atom": 120}, "notes_on_the_results": {"notes": ["The crystal's relaxation began in space group R3 with 36 atoms in the primitive cell, and didn't keep that symmetry.", "Through its 6 O, each Ni shares a face with 1 Cr, and corners with 6 P. Through its 6 O, Cr1 shares faces with 1 Ni and 1 Cr, and corners with 6 P. Through its 6 O, Cr2 shares a face with 1 Cr, and corners with 6 P. Through its 6 O, Cr3 shares faces with 2 Ni, and corners with 6 P. Through its 4 O, each P shares corners with 3 Ni and 3 Cr.", "Started from a learned potential's guess instead, DFT relaxes the crystal into another form, which isn't clearly lower.", "No other structure of this formula was found to lie lower.", "Occupations of the d shells' natural orbitals, out of 1 for each spin, with U = 1 eV on Cr and 2.4 eV on Ni: Ni2, majority 1.00 × 3, 0.99 × 2 and minority 0.99, 0.98, 0.96, 0.13, 0.12; Ni1, majority 1.00 × 2, 0.99, 0.98, 0.97 and minority 1.00 × 2, 0.99, 0.13, 0.12; Ni3, majority 1.00 × 2, 0.99, 0.97, 0.95 and minority 1.00 × 2, 0.99, 0.14 × 2; Cr3, majority 0.98, 0.97, 0.96, 0.29, 0.27 and minority 0.22, 0.21, 0.08 × 3. Other sites are left out.", "The electrons with a U may settle in several states, and this is the lowest that a search found in this cell.", "The band gap is indirect, from the zone-boundary point k = (0, 0, 0.5) to a point near k = (0.14, 0.47, 0.4). Both edges of the gap belong to the majority spin. The least direct gap within one spin lies at the zone-boundary point k = (0, 0.5, 0.5). Here k is in the reciprocal axes of the conventional cell."]}, "run_times": {"relaxation_and_ground_state": ["The learned potential PET-OMat, first guess at the structure, which DFT may not use (36 atoms): 18 s on 4 vCPUs (AMD EPYC).", "r²SCAN+U single point, 153 runs (spin-polarised): from 13 s (36 atoms, 3×3×3 k-mesh) to 8.8 min (72 atoms, 60 k-points) on 16 vCPUs, summing to 3.3 h.", "r²SCAN+U single point, 2 runs (36 atoms, 16 k-points, spin-polarised, light settings): 29 to 35 s each on 4 vCPUs (Intel Xeon).", "r²SCAN+U search for the lowest filling of the orbitals, 4 runs (36 atoms, spin-polarised, light settings): from 75 s (9 k-points) to 18 min (8 k-points) on 4 vCPUs, summing to 32 min.", "r²SCAN+U search for the lowest filling of the orbitals (72 atoms, 4 k-points, spin-polarised, light settings): 1.8 min on 16 vCPUs (Intel Xeon).", "r²SCAN+U relaxation, 22 runs (spin-polarised): from 77 s (36 atoms, 50 k-points, 7 steps) to 27 min (72 atoms, 60 k-points, 28 steps) on 16 vCPUs (Intel Xeon), summing to 1.7 h.", "r²SCAN+U single point, 11 runs (light settings): from 50 s (36 atoms, 4×4×4 k-mesh) to 6.4 min (72 atoms, 32 k-points, spin-polarised) on 16 vCPUs (Intel Xeon), summing to 28 min.", "r²SCAN+U relaxation, 2 runs (36 atoms): 4.1 min (98 k-points, 3 steps) and 12 min (4×4×4 k-mesh, 10 steps) on 16 vCPUs (Intel Xeon).", "r²SCAN+U single point with band energies, 2 runs (36 atoms, 120 k-points, spin-polarised): 3.1 min (bands at 81 k-points) and 5.4 min (bands at 230 k-points) on 16 vCPUs (Intel Xeon).", "Together these used 98 vCPU-hours."]}}